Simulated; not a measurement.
{"formula": "BaBPO5", "space_group": "P3_221", "property": "point defect", "of": {"defect": "N on O's site", "site": ["O", "6c", 0.1391, 0.3216, 0.9633]}, "method": {"name": "r²SCAN supercell at one k-point, searched from several starting structures in PBEsol, relaxed in VASP, given its energies by single points in our DFT code, corrected for its size, and set against HSE06's band edges", "program": "VASP 6.6.1 for the supercells' structures, with our DFT code for their energies, our DFT code for the band edges and the permittivity, our DFT code for the search for higher spins, and pydefect 0.10.1 for the correction", "known_error": "Twenty-four acceptors' levels were 0.26 eV from measured ones on average, and mostly too deep; formation energies were 0.5 eV off for Schottky and Frenkel pairs, nearly all in halides, and a like calculation of neutral oxygen vacancies was 0.8 eV off. All those tests but the oxygen vacancies' had VASP's energies for the supercells, and not our DFT code's. For those energies the cells weren't relaxed again in our DFT code, which would usually change the energies only slightly. A capture's relaxation and emission peak are more sensitive to that."}, "notes": ["The remaining notes are on the crystal's structure and ground state.", "The gap in r²SCAN is typically 20 to 30% too narrow, by our tests."], "caution": "Some of these results are doubtful; see the notes after them.", "values": {"host_band_gap_eV": 7.53, "stable_charges": null, "transition_levels": [{"charges": "+1/0", "above_valence_band_eV": null, "below_conduction_band_eV": null}, {"charges": "0/-1", "above_valence_band_eV": 2.34, "below_conduction_band_eV": 5.19}], "formation_energy_with_fermi_level_at_valence_band_top_eV": {"+1": null, "0": 2.54, "-1": 4.88}, "formation_energy_with_fermi_level_in_mid_gap_eV": 1.12, "growth_for_these_energies": {"favours_the_defect": "most", "chemical_potentials_from_elements_at_0_K_eV": {"N": -1.03, "O": -3.28}, "in_equilibrium_with": ["N₂ gas at 1000 K and 1 bar", "solid BN from the Materials Project", "solid Ba₂P₂O₇ from the Materials Project"]}, "unpaired_electrons": {"+1": null, "0": 1, "-1": 0}, "capture_of_a_carrier": {"charge_before": 0, "captures": "electron", "zero_phonon_line_eV": 5.19, "relaxation_energy_eV": 1.29, "mean_phonon_energy_meV": 98, "huang_rhys_factor": 13.2, "classical_barrier_to_nonradiative_capture_eV": 2.93, "emission_peak_if_radiative_eV": 3.89, "emission_width_at_300_K_eV": 0.86}}, "structure": {"cell": {"a": 7.136, "c": 6.996}, "sites": [["Ba", "3a", 0.3939, 0, "2/3"], ["B", "3a", 0.9069, 0, "2/3"], ["P", "3b", 0.3891, 0, "1/6"], ["O", "3b", 0.9596, 0, "1/6"], ["O", "6c", 0.1391, 0.3216, 0.9633], ["O", "6c", 0.1433, 0.5702, 0.7006]], "relaxed_in": "r²SCAN", "starting_structure": "a measured one from the Crystallography Open Database"}, "ground_state": {"method": "r²SCAN", "program": "our DFT code", "energy_above_hull_meV_per_atom": 0, "magnetic_order": "none"}, "notes_on_the_results": {"notes": ["Charges from +1 to −1 were calculated, in a supercell of 72 atoms whose images lie 10.0 Å apart. There, at one mean-value k-point, away from Γ, VASP relaxed ten defect structures with PBEsol, and then, with r²SCAN, the best at each charge that the defect held. A relaxation stops, often at its first step in the second functional, once it is predicted to gain under 4 meV more in the first or 8 meV in the second, and that gain is counted. One that runs out of steps may have up to 50 meV left. The size correction (after Kumagai and Oba) uses a static permittivity of 7.8. Of three sites it is on the one that is lowest at a charge of −1, by 0.82 and 1.17 eV in PBEsol. Its other charges were started only there, and on another site its levels may differ.", "Aligned by the mean electrostatic potential, HSE06's valence-band top lies 0.85 eV below r²SCAN's, and its conduction-band bottom 0.31 eV above r²SCAN's, whose gap is 6.37 eV with the supercell's settings. Unless it is said below, a deep level stays put while those edges move, so its depth changes by that edge's shift.", "The formation energies and levels are from single points in our DFT code with r²SCAN, at the same k-point, on the structures that VASP relaxed: the perfect cell's and the defect's at charges of +1, 0 and −1. The elements' energies are our DFT code's too, as the chemical potentials are. The structures, the spins, the orbitals that decide which states count and the relaxation that follows a capture are VASP's. So are r²SCAN's own gap and band edges above, and the energy by which the perfect crystal traps a carrier, which therefore compares only roughly with the energies here.", "At a charge of −1, it has 1 B at 1.48 Å and 1 P at 1.58 Å, where O had 1 B at 1.52 Å and 1 P at 1.59 Å. At a charge of 0, with one unpaired electron and 65% of the atoms' spin on one N, it has 1 B at 1.54 Å and 1 P at 1.64 Å, where O had 1 B at 1.52 Å and 1 P at 1.59 Å. At a charge of +1, it has 1 B at 1.52 Å and 1 P at 1.62 Å, where O had 1 B at 1.52 Å and 1 P at 1.59 Å.", "Where a closed shell's last filled and first empty orbitals lay close in energy and were at least partly localised, our DFT code relaxed it in r²SCAN both without spin and as a triplet. For the charge of +1, where they lay 0.10 eV apart, the triplet puts a hole into the valence band, and so isn't counted as a state of the defect; its total energy is 0.35 eV lower than the closed shell's. With the true, wider gap the defect might hold such a triplet, so the spin at +1 is unsure in r²SCAN. No state with opposed spins and no net moment was sought.", "For the charge of +1 the higher spin is passed over only for how its spread carriers are counted. With the true, wider gap the defect might hold them otherwise than in r²SCAN, and that spin might then be the lower. So the energy at a charge of +1 turns on that, and isn't settled. That leaves the list of stable charges and the level (+1/0) unsettled.", "At a charge of 0 the defect can capture an electron from the conduction-band bottom, which frees 5.19 eV. The atoms then move, by 2.8 amu^½ Å in mass-weighted distance, and give 1.29 eV to phonons, so the emission peaks at 3.89 eV. Of that relaxation, 0.46 eV is the correction for the cell's size, mostly for the ions' polarisation beyond it. The motion and its forces are only those within the cell. By the forces that set off that motion, the phonons' mean energy is 98 meV, and so the Huang–Rhys factor is 13. That makes the band 0.84 eV wide at half its height in the cold, and 0.86 eV at 300 K. The two states' parabolas cross 2.9 eV up, which is the classical barrier to capture without light. Any error in HSE06's gap passes into these energies. Stiff modes rule the phonons' mean energy, so the Huang–Rhys factor is a lower bound. The electron is taken from its band's edge, though by this method it first traps itself in this crystal, by 1.32 eV, which would lower the zero-phonon line by as much. In our tests in GaN, this method's emission peaks were 0.15 to 0.9 eV too low.", "This method gives each carrier all of its band edge's move from r²SCAN to HSE06, or none of it, though a carrier may really take a part. Carriers that several atoms near the defect share are given none, which may leave the calculated state too low at a charge of +1. So the energy at a charge of +1 turns on that, and isn't settled. That leaves the same results unsettled.", "N₂ and O₂ are taken as no richer than at 1000 K and 1 bar, and all else is at 0 K. With the Fermi level less than 2.65 eV below the conduction-band bottom its energy is below zero, so it would form until it had pushed the Fermi level back.", "By this method, the last hole at a charge of +1 is bound hardly more deeply, if at all, than one that traps itself in the perfect crystal, which gains 0.75 eV with its self-interaction avoided. So it may belong or pass to the host, and that charge may not be stable. Only the nearest neighbours are listed, so longer bonds may be left out. HSE06 often makes so wide a gap too narrow, by a few tenths of an eV or, in the widest, by over 2 eV, so levels may lie further from one edge or both than is given, and one just inside the true gap may be missed. The edges' error also passes into the formation energies of charged states, and of those with a shallow or localised carrier.", "With two or more holes, this defect may have a lower structure than the search found, since the atoms around it can then bond or move in more ways than were tried. So the values that this is likeliest to change aren't given, and the others are for the structures that were found."]}, "run_times": {"this_property": ["Our DFT code, r²SCAN single point (24 atoms, 48 k-points): 18 s on 4 vCPUs (Intel Xeon Platinum 8375C).", "Our DFT code, HSE06 single point (24 atoms, 18 k-points): 37 s on 16 vCPUs (AMD EPYC).", "Our DFT code, r²SCAN single point with band energies (24 atoms, 80 k-points, bands at 4 k-points): 21 s on 4 vCPUs (Intel Xeon 6975P-C).", "Our DFT code, r²SCAN DFPT Γ-point phonons, permittivity and Born charges with their ground state (24 atoms, 48 k-points, further k-points of its own for the field's response): 55 s on 16 vCPUs (AMD EPYC).", "pydefect, finite-size charge corrections, 13 runs: 2 to 3 s each on 4 vCPUs (AMD EPYC), summing to 36 s.", "Our DFT code, r²SCAN relaxation of a supercell's atoms, to compare its spins, 2 runs (72 atoms, 1 k-point): 45 s (3 steps) and 2.1 min (spin-polarised, 4 steps) on 4 vCPUs (Intel Xeon).", "Our DFT code, r²SCAN single point, 4 runs (72 atoms, 1 k-point): from 18 s to 33 s (spin-polarised) on 4 vCPUs (Intel Xeon), summing to 91 s.", "Its runs, timed or not, include those on the perfect crystal, and any on an element, but not those behind its hull of competing phases."]}}